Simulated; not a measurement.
{"formula": "Li8Pb2Mn2O11", "space_group": "P1", "property": "relaxed structure and formation energy", "method": {"name": "r²SCAN+U (U = 1.7 eV on Mn)", "program": "dft", "known_error": "On oxides and halides with a U in our tests, it missed measured formation enthalpies by 0.03 eV per atom and volumes by 1% on average. Its competing phases and elements may have used any of our builds. Put on one zero, their energies agreed within 0.13 meV per atom in nine of ten, but about one magnetic run in fifty ended in another state."}, "notes": ["The values with spin–orbit coupling rest on a further run, with no atom moved and the spins started along c. All the others leave it out. In our tests on four compounds of Pb, formation energies lay 0.12 eV per atom below measured enthalpies on average without the coupling, and 0.03 below with it.", "The hull is built from a list of measured and predicted phases of these elements, in the same method. Most of those were relaxed by a learned potential and then loosely by DFT, which in a few left the potential's cell as it was.", "The energies of the metals with a U, and of O₂, F₂ and Cl₂, each have a shift that is fitted to measured formation enthalpies.", "A label such as Li1 counts that element's sites, in the structure's order.", "The formation energy is relative to bcc Li, fcc Pb, Mn's fitted energy and O₂'s fitted energy.", "Our list of phases has no other structure of this formula, so none was compared.", "Its gap is called direct or indirect in the zone of the magnetic cell, which is twice as large as the crystal's primitive cell and folds its bands.", "In our tests on oxides, the gap in r²SCAN with a U missed measured ones by 0.5 eV on average, and was about as often too wide as too narrow.", "r²SCAN+U can choose the wrong magnetic order, or give one to a crystal that really has none."], "values": {"formation_energy_eV_per_atom": -1.881, "energy_above_hull_meV_per_atom": 88, "band_gap_eV": 1.39, "gap_is_direct": false, "least_direct_gap_eV": 1.41, "density_g_per_cm3": 5.33, "volume_Å3_per_atom": 10.23, "magnetic_order": "antiferromagnetic", "kind_of_order_is_decided_in_this_method": true, "net_moment_μB_per_formula_unit": 0.0, "formation_energy_with_spin_orbit_eV_per_atom": -1.861, "band_gap_with_spin_orbit_eV": 1.37, "dimensions_of_bonding": 3, "is_polar": true, "nearest_neighbours_Å": {"Mn–O": 1.79, "Li–O": 1.86, "Pb–O": 2.11}, "neighbours": {"Li1": "4 O at 1.91 to 2.11 Å [LiO₄, with angles of 87 to 148°]", "Li2, Li3 and Li7": "5 O at 1.92 to 2.38 Å [distorted LiO₅ square pyramid]", "Li4": "5 O at 2.01 to 2.33 Å [distorted LiO₅ square pyramid]", "Li5": "5 O (4 at 1.93 to 2.25 and 1 at 2.83 Å) and 3 Li (1 at 2.62, 1 at 2.68 and 1 at 2.82 Å) [1 more O at 3.37 Å]", "Li6": "6 O (4 at 1.99 to 2.10 and 2 at 2.43 to 2.62 Å) [LiO₆ octahedron, uneven bonds, angles 72 to 111°]", "Li8": "4 O at 1.86 to 2.05 Å, 4 Li at 2.56 to 2.78 Å, 1 Mn at 2.68 Å and 1 Pb at 2.88 Å", "Pb1": "5 O at 2.25 to 2.62 Å, 1 Li at 2.88 Å and 1 Mn at 2.93 Å", "Pb2": "6 O at 2.11 to 2.26 Å [PbO₆ octahedron, angles 76 to 103°]", "Mn1": "5 O at 1.79 to 1.96 Å, 5 Li (1 at 2.68, 3 at 2.80 and 1 at 2.94 Å) and 1 Pb at 2.93 Å [MnO₅ square pyramid]", "Mn2": "6 O at 1.85 to 2.00 Å [MnO₆ octahedron, angles 88 to 94°]", "O1": "1 Mn at 1.79 Å, 3 Li (1 at 1.91, 1 at 2.04 and 1 at 2.38 Å) and 1 Pb at 2.47 Å", "O2, O5 and O8": "1 Mn at 1.91 to 2.00 Å, 4 Li at 1.95 to 2.25 Å and 1 Pb at 2.22 to 2.26 Å", "O3": "1 Mn at 1.83 Å, 4 Li at 1.86 to 2.08 Å and 1 Pb at 2.62 Å", "O4 and O11": "1 Mn at 1.91 to 1.94 Å, 3 Li (2 at 1.95 to 2.08 and 1 at 2.33 to 2.43 Å) and 1 Pb at 2.11 to 2.17 Å", "O6": "3 Li (1 at 1.93, 1 at 2.08 and 1 at 2.16 Å), 1 Mn at 1.94 Å and 1 Pb at 2.16 Å", "O7": "1 Mn at 1.86 Å, 3 Li (1 at 1.92, 1 at 1.93 and 1 at 2.00 Å) and 1 Pb at 2.30 Å", "O9 and O10": "1 Mn at 1.85 to 1.96 Å, 4 Li (3 at 1.97 to 2.15 and 1 at 2.62 to 2.83 Å) and 1 Pb at 2.18 to 2.31 Å"}, "shortest_distances_of_other_pairs_Å": {"Li–Pb": 2.8}, "lowest_mixture_of_other_formulas": [{"formula": "Li2MnO3", "space_group": "C2/m", "share_of_atoms": 0.522, "formation_energy_eV_per_atom": -2.198, "structure_is_from": "the Materials Project"}, {"formula": "Li4PbO4", "space_group": "Cmcm", "share_of_atoms": 0.391, "formation_energy_eV_per_atom": -1.808, "structure_is_from": "the Materials Project"}, {"formula": "PbO", "space_group": "P4/nmm", "share_of_atoms": 0.087, "formation_energy_eV_per_atom": -1.322, "structure_is_from": "the Materials Project"}], "energy_above_that_mixture_meV_per_atom": 88}, "structure": {"cell": {"a": 5.247, "b": 5.46, "c": 8.523, "alpha": 89.46, "beta": 76.08, "gamma": 83.24}, "sites": [["Li", "1a", 0, 0, 0], ["Li", "1a", 0.085, 0.7591, 0.5658], ["Li", "1a", 0.2265, 0.2039, 0.4335], ["Li", "1a", 0.3427, 0.7858, 0.2476], ["Li", "1a", 0.4699, 0.2051, 0.1185], ["Li", "1a", 0.572, 0.5189, 0.5029], ["Li", "1a", 0.6817, 0.6447, 0.9305], ["Li", "1a", 0.8866, 0.3321, 0.6979], ["Pb", "1a", 0.4869, 0.0087, 0.7101], ["Pb", "1a", 0.9397, 0.4762, 0.1696], ["Mn", "1a", 0.2558, 0.5115, 0.8182], ["Mn", "1a", 0.7851, -0.0109, 0.3413], ["O", "1a", 0.0797, 0.8087, 0.8042], ["O", "1a", 0.1145, 0.0984, 0.2102], ["O", "1a", 0.2311, 0.4061, 0.6199], ["O", "1a", 0.3311, 0.5351, 0.0298], ["O", "1a", 0.4569, 0.8921, 0.4629], ["O", "1a", 0.6017, 0.3032, 0.2981], ["O", "1a", 0.5942, 0.591, 0.7281], ["O", "1a", 0.7146, 0.8465, 0.1422], ["O", "1a", 0.8629, 0.1023, 0.5266], ["O", "1a", 0.9439, 0.3544, 0.9261], ["O", "1a", 0.98, 0.6803, 0.3698]], "relaxed_in": "r²SCAN+U (U = 1.7 eV on Mn)", "before_relaxation": {"source": "a calculated one from the Open Quantum Materials Database", "space_group": "P1", "cell": {"a": 5.19, "b": 5.314, "c": 8.822, "alpha": 86.5, "beta": 74.78, "gamma": 80.89}, "sites": [["Li", "1a", 0, 0, 0], ["Li", "1a", 0.0497, 0.7687, 0.5632], ["Li", "1a", 0.1861, 0.2485, 0.427], ["Li", "1a", 0.3197, 0.7913, 0.2643], ["Li", "1a", 0.4641, 0.2183, 0.1086], ["Li", "1a", 0.5753, 0.515, 0.4992], ["Li", "1a", 0.6626, 0.6687, 0.9135], ["Li", "1a", 0.8608, 0.3028, 0.7113], ["Pb", "1a", 0.4474, 0.0216, 0.6998], ["Pb", "1a", 0.9144, 0.4948, 0.1638], ["Mn", "1a", 0.2262, 0.516, 0.8151], ["Mn", "1a", 0.7527, 0.0029, 0.3387], ["O", "1a", 0.0284, 0.8364, 0.7986], ["O", "1a", 0.0942, 0.1057, 0.2068], ["O", "1a", 0.1973, 0.4131, 0.6208], ["O", "1a", 0.303, 0.5641, 0.0155], ["O", "1a", 0.4204, 0.9036, 0.4612], ["O", "1a", 0.5575, 0.3349, 0.2942], ["O", "1a", 0.5744, 0.5887, 0.7198], ["O", "1a", 0.6839, 0.8757, 0.1431], ["O", "1a", 0.8263, 0.1215, 0.5177], ["O", "1a", 0.9121, 0.3598, 0.9305], ["O", "1a", 0.9563, 0.6723, 0.3688]]}}, "notes_on_the_results": {"notes": ["DFT reaches this structure both by itself and after a learned potential has taken the relaxation's first steps. No distortion of lower symmetry was looked for, except any that an order of spins or orbitals brings, so the crystal may be unstable against one.", "Through its 4 to 6 O, each Li shares edges with 2 to 5 Li, 0 to 3 Pb and 1 to 3 Mn, and corners with 4 to 9 Li (Li–O–Li 90 to 179°), 0 to 4 Pb and 0 to 3 Mn. Through its 5 O, Pb1 shares edges with 4 Li and 2 Mn, and corners with 10 Li and 1 Mn. Through its 6 O, Pb2 shares edges with 6 Li and 3 Mn, and corners with 9 Li. Through its 5 O, Mn1 shares edges with 5 Li and 2 Pb, and corners with 7 Li and 1 Pb. Through its 6 O, Mn2 shares edges with 9 Li and 3 Pb, and corners with 4 Li.", "Occupations of the d shells' natural orbitals, out of 1 for each spin, with U = 1.7 eV on Mn: Mn1, majority 1.00, 0.99 × 2, 0.52, 0.48 and minority 0.33, 0.30, 0.16 × 2, 0.13; Mn2, majority 0.99 × 3, 0.50, 0.49 and minority 0.33, 0.32, 0.12 × 2, 0.11."]}, "run_times": {"relaxation_and_ground_state": ["The learned potential PET-OMat, first guess at the structure, which DFT may not use (23 atoms): 15 s on 4 vCPUs (Intel Xeon).", "r²SCAN+U single point, 28 runs (spin-polarised): from 6 s (46 atoms, 16 k-points, light settings) to 2.9 min (46 atoms, 96 k-points) on 16 vCPUs, summing to 14 min.", "r²SCAN+U single point (23 atoms, 30 k-points, light settings): 37 s on 4 vCPUs (Intel Xeon).", "r²SCAN+U relaxation, 2 runs (23 atoms, 48 k-points, spin-polarised, 8 steps): 21 to 65 s each on 16 vCPUs.", "r²SCAN+U single point with band energies, 4 runs (46 atoms, spin-polarised): from 43 s (16 k-points, bands at 17 k-points) to 5.8 min (96 k-points, bands at 75 k-points) on 16 vCPUs (Intel Xeon), summing to 14 min.", "r²SCAN+U+SOC single point with band energies (46 atoms, 16 k-points, bands at 17 k-points): 2.6 min on 16 vCPUs (Intel Xeon).", "Together these used 8.6 vCPU-hours."]}}